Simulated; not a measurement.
{"material": "amorphous SiO₂/largely crystalline HfO₂ with an oxide layer of 75% Dy and 25% Na", "family": "dipole layers between amorphous silica and largely crystalline hafnia", "design": {"dopant": "Na", "codopant": "Dy", "share": 75}, "added_cations_1e14_per_cm2": {"Dy": 5.44, "Na": 1.81}, "method": "Learned potentials made this structure. NEP89 quenched the two films, and PET-MAD relaxed them, and then, with every mass set to 25 u, melted the middle of the stack at 5000 K, held it at 3200 K for 4.5 ps, cooled it to 1400 K in 9 ps and then to 100 K, and relaxed it. r²SCAN in our DFT code at 500 eV (PAW, Γ point, dipole correction) then relaxed it for up to 12 steps, towards 0.12 eV/Å. Atoms tagged 0 stayed where the potentials put them, and those tagged 2 moved as one body. The undoped stacks' and crystalline oxides' values were calculated beforehand in our DFT code, with the same PAW files. A threshold shift is the vacuum step of a blank, which is the same stack with a layer of HfO₂, less this stack's. The learned potential is poor for open 4f shells, so it melted Y in place of Dy, and only the DFT relaxation tells the two apart. There Dy is trivalent, with its 4f electrons held in the core, so their levels are left out of the gap.", "check_against_measurements": "This method missed its check: for six elements, differences between mean shifts were 0.32 V off, where 0.25 was allowed and predicting no change gives 0.44. That supports a large change's direction, and not its size. The other quantities are unchecked. Measured with Dy alone, in other stacks: about −0.25 V from a 1 nm cap, of which an unknown share reached the interface (Van Elshocht et al., Journal of Vacuum Science and Technology B 27, 209, 2009). No measured shift was compared for Na.", "limits": "There is no silicon channel, gate metal or fixed charge, and the layer was put at the interface by hand. The potentials have no explicit long-range electrostatics. PET-MAD's energies favour large dipoles more than r²SCAN's do, so it probably exaggerates differences between layers. The slab's free faces can set its gap. The melt's height is fixed by an assumed volume for each oxide, which the added thickness mostly repeats.", "note": "This is one small glass. Its step scatters from glass to glass by 0.6 to 1.2 V, depending on the layer, so only the mean of many is a prediction. A state's shares are as our DFT code divides it among the atoms, and another division would give other shares.", "caution": "Some of these results are doubtful; see the notes after them.", "zero_of_the_shifts": "The blank only adds HfO₂ to HfO₂, which should shift nothing, yet its vacuum step lies 0.26 ± 0.05 V from that of the stack with no layer, for an unknown cause. So the zero of these shifts is unsure by about that much, and those from the blank were mostly more negative than the measured ones.", "threshold_shift_of_all_cells_V": {"mean": -0.84, "standard_error": 0.089, "cells": 127, "mean_from_the_stack_with_no_layer": -0.579}, "r2SCAN": {"vacuum_step_hafnia_less_silica_eV": -0.199, "slab_gap_eV": 3.913, "highest_filled_state_shares": {"O": 0.95, "Si": 0.01, "Hf": 0.02, "Dy": 0.01, "Na": 0.0}, "lowest_empty_state_shares": {"O": 0.59, "Si": 0.15, "Hf": 0.01, "Dy": 0.25, "Na": 0.0}, "threshold_shift_V": -0.255, "largest_force_left_eV_per_angstrom": 0.113, "dopants": {"Dy": {"effective_coordination_number": 4.83, "oxygen_bond_angstrom": 2.247, "share_of_its_oxygens_on_Si": 0.71, "share_of_its_oxygens_on_Hf": 0.5}, "Na": {"effective_coordination_number": 4.91, "oxygen_bond_angstrom": 2.498, "share_of_its_oxygens_on_Si": 0.64, "share_of_its_oxygens_on_Hf": 0.91}}, "Si_O_Si_bridges": 34, "oxygens_on_one_Si": 28, "O_O_bonds": 0}, "structure_from_the_learned_potentials": {"cell_angstrom": [10.5, 10.5, 29.0], "elements": "O O Si Si Si O O O Si O O Si O O Si O Si O Si Si O O O O O Si O Si O O O O Si O Si Si O O Si O O O O Si O O O O O O Si O O Si O O O O O O Si O Si O Si Si O O O Si Si O O O O O O O Hf O O Hf O Hf O Hf Hf O Hf O Hf Hf O O Hf O O O Hf O O O O O O Hf O O Hf O O Hf O O Hf O Hf O Hf O Hf Hf Hf O Hf O Hf O O O Hf O O O O O O O O O Hf O O Hf O O Dy O Na Dy Dy Dy O Dy O Dy O O O O O Na", "tags": "111000111001100110111010000111100000001000100111101011110011111010111000221111211121221112211211222122211221112111112111122122111212121122111112111111111111111111", "positions_angstrom": [[6.982, 2.799, 13.018], [9.38, 10.329, 11.025], [8.702, 4.37, 16.112], [5.177, 0.056, 6.782], [10.236, 8.836, 7.167], [8.065, 0.122, 8.481], [5.169, 3.652, 10.392], [2.11, 2.397, 10.24], [3.429, 7.939, 17.072], [1.141, 4.42, 7.561], [4.697, 5.555, 5.601], [0.981, 6.759, 10.853], [5.944, 10.488, 13.436], [2.021, 5.082, 5.196], [1.091, 3.98, 5.995], [8.468, 4.643, 17.743], [4.423, 10.006, 13.062], [6.965, 6.523, 6.744], [9.016, 1.369, 10.443], [4.814, 4.879, 9.437], [0.307, 8.217, 11.137], [5.476, 10.496, 8.344], [8.314, 6.638, 9.245], [4.266, 1.364, 6.382], [8.49, 2.088, 6.752], [3.159, 6.142, 5.727], [2.283, 10.496, 5.411], [6.726, 0.0, 9.415], [8.088, 7.193, 11.866], [1.461, 10.378, 10.196], [5.046, 6.395, 9.969], [9.384, 10.019, 6.372], [2.674, 8.983, 5.925], [4.204, 9.258, 6.502], [2.622, 1.268, 6.395], [8.585, 3.684, 6.408], [8.774, 4.814, 7.588], [2.877, 6.382, 7.314], [1.379, 1.318, 9.374], [6.706, 0.15, 6.175], [2.934, 7.616, 5.043], [1.292, 8.655, 6.756], [10.21, 1.596, 9.326], [8.154, 0.487, 6.903], [1.854, 2.555, 5.816], [7.858, 4.642, 11.089], [3.175, 4.717, 9.238], [3.418, 0.066, 14.164], [9.235, 2.441, 11.618], [9.471, 7.399, 6.975], [8.192, 3.565, 12.295], [7.084, 4.106, 5.817], [4.823, 2.838, 14.921], [8.692, 9.616, 15.165], [6.419, 9.256, 10.383], [4.399, 8.34, 12.852], [10.009, 3.853, 5.562], [5.543, 4.683, 7.965], [2.412, 6.836, 11.603], [1.22, 6.514, 9.27], [8.528, 6.093, 10.773], [2.297, 3.583, 15.507], [0.111, 9.51, 10.252], [2.164, 1.002, 7.954], [3.549, 3.705, 14.44], [2.068, 5.464, 8.377], [8.743, 8.572, 13.924], [7.335, 1.227, 10.392], [3.892, 5.237, 14.091], [8.352, 6.4, 7.607], [6.032, 5.204, 6.491], [10.206, 9.215, 8.748], [9.42, 3.37, 22.313], [1.915, 10.231, 21.694], [0.284, 0.332, 18.098], [8.232, 0.536, 14.57], [4.48, 1.274, 20.117], [8.724, 8.29, 18.556], [3.357, 8.631, 22.142], [10.261, 5.355, 20.176], [6.0, 3.272, 18.969], [1.647, 6.88, 19.632], [9.999, 8.714, 23.957], [5.924, 3.858, 20.87], [1.945, 1.636, 23.619], [3.126, 1.594, 21.956], [6.632, 9.975, 17.639], [5.059, 5.759, 21.017], [6.569, 1.828, 14.8], [4.174, 3.413, 22.108], [8.732, 1.452, 22.108], [0.529, 0.268, 20.064], [7.711, 0.985, 18.329], [6.856, 4.787, 22.853], [5.879, 0.172, 21.106], [1.838, 1.756, 20.264], [9.811, 7.064, 22.071], [7.258, 7.777, 23.884], [5.982, 6.651, 22.932], [9.431, 1.648, 20.282], [9.926, 10.206, 21.817], [1.55, 3.586, 21.819], [2.026, 8.682, 23.772], [6.871, 2.045, 21.358], [10.157, 9.489, 15.852], [0.672, 6.957, 23.532], [1.769, 6.846, 21.834], [6.324, 9.424, 19.612], [5.38, 7.552, 19.729], [2.532, 5.102, 20.122], [1.938, 5.062, 23.842], [8.211, 2.799, 18.882], [9.195, 4.305, 13.322], [4.113, 0.041, 11.538], [1.062, 2.285, 16.863], [2.976, 6.724, 18.055], [8.765, 5.274, 22.073], [7.652, 3.145, 15.853], [1.107, 3.667, 19.768], [10.257, 2.968, 18.381], [10.471, 8.786, 17.754], [3.069, 5.207, 22.133], [0.557, 3.419, 23.513], [2.832, 3.066, 13.084], [8.428, 8.574, 22.479], [9.941, 1.454, 23.8], [8.655, 6.287, 18.976], [2.314, 3.336, 18.153], [2.078, 8.884, 16.945], [7.425, 10.367, 22.476], [2.792, 6.956, 13.794], [9.962, 5.245, 23.854], [0.795, 8.78, 19.663], [5.442, 8.422, 21.695], [7.542, 7.005, 21.315], [10.24, 3.835, 15.886], [3.987, 6.798, 23.194], [4.353, 0.055, 22.38], [6.669, 6.555, 18.633], [0.223, 6.734, 18.054], [1.816, 10.182, 15.268], [5.692, 0.868, 16.599], [7.876, 4.428, 20.329], [0.733, 10.304, 23.406], [1.11, 5.771, 13.994], [2.63, 1.011, 16.819], [4.219, 2.053, 17.964], [4.817, 8.564, 17.758], [6.287, 6.78, 16.149], [0.691, 3.402, 13.875], [9.566, 6.517, 13.713], [7.596, 9.412, 12.332], [1.603, 8.529, 14.116], [4.289, 8.185, 10.689], [0.734, 1.391, 14.979], [3.884, 2.303, 11.366], [7.555, 9.034, 16.179], [8.435, 5.826, 15.453], [3.767, 7.412, 15.59], [10.177, 5.827, 11.22], [3.368, 8.021, 20.238], [1.57, 5.46, 16.566]]}, "structure_after_r2SCAN": {"cell_angstrom": [10.5, 10.5, 29.0], "elements": "O O Si Si Si O O O Si O O Si O O Si O Si O Si Si O O O O O Si O Si O O O O Si O Si Si O O Si O O O O Si O O O O O O Si O O Si O O O O O O Si O Si O Si Si O O O Si Si O O O O O O O Hf O O Hf O Hf O Hf Hf O Hf O Hf Hf O O Hf O O O Hf O O O O O O Hf O O Hf O O Hf O O Hf O Hf O Hf O Hf Hf Hf O Hf O Hf O O O Hf O O O O O O O O O Hf O O Hf O O Dy O Na Dy Dy Dy O Dy O Dy O O O O O Na", "tags": "111000111001100110111010000111100000001000100111101011110011111010111000221111211121221112211211222122211221112111112111122122111212121122111112111111111111111111", "positions_angstrom": [[7.063, 2.882, 12.975], [9.396, 10.395, 10.998], [8.823, 4.481, 16.063], [5.177, 0.056, 6.782], [10.236, 8.836, 7.167], [8.065, 0.122, 8.481], [5.207, 3.717, 10.398], [2.118, 2.442, 10.22], [3.589, 8.099, 17.021], [1.141, 4.42, 7.561], [4.697, 5.555, 5.601], [1.027, 6.822, 10.832], [6.017, 10.568, 13.386], [2.021, 5.082, 5.196], [1.091, 3.98, 5.995], [8.612, 4.77, 17.689], [4.504, 10.12, 12.971], [6.965, 6.523, 6.744], [9.026, 1.428, 10.401], [4.828, 4.925, 9.434], [0.342, 8.273, 11.133], [5.476, 10.496, 8.344], [8.325, 6.675, 9.23], [4.266, 1.364, 6.382], [8.49, 2.088, 6.752], [3.159, 6.142, 5.727], [2.283, 10.496, 5.411], [6.73, 0.035, 9.419], [8.134, 7.276, 11.853], [1.465, 10.426, 10.183], [5.066, 6.451, 9.914], [9.384, 10.019, 6.372], [2.674, 8.983, 5.925], [4.204, 9.258, 6.502], [2.622, 1.268, 6.395], [8.585, 3.684, 6.408], [8.774, 4.814, 7.588], [2.877, 6.382, 7.314], [1.381, 1.361, 9.365], [6.706, 0.15, 6.175], [2.934, 7.616, 5.043], [1.292, 8.655, 6.756], [10.217, 1.629, 9.272], [8.154, 0.487, 6.903], [1.854, 2.555, 5.816], [7.896, 4.721, 11.069], [3.187, 4.739, 9.24], [3.481, 0.25, 14.016], [9.275, 2.519, 11.542], [9.471, 7.399, 6.975], [8.27, 3.645, 12.259], [7.084, 4.106, 5.817], [4.932, 2.96, 14.843], [8.839, 9.741, 15.108], [6.479, 9.282, 10.382], [4.456, 8.454, 12.778], [10.009, 3.853, 5.562], [5.543, 4.683, 7.965], [2.471, 6.932, 11.548], [1.223, 6.533, 9.249], [8.564, 6.169, 10.767], [2.423, 3.735, 15.466], [0.12, 9.557, 10.242], [2.164, 1.002, 7.954], [3.668, 3.858, 14.394], [2.068, 5.464, 8.377], [8.894, 8.667, 13.892], [7.346, 1.288, 10.352], [4.017, 5.392, 14.076], [8.352, 6.4, 7.607], [6.032, 5.204, 6.491], [10.206, 9.215, 8.748], [9.627, 3.542, 22.267], [2.121, 10.402, 21.648], [0.481, 0.516, 18.052], [8.329, 0.622, 14.453], [4.677, 1.44, 20.077], [8.898, 8.462, 18.522], [3.564, 8.802, 22.097], [10.468, 5.544, 20.122], [6.179, 3.442, 18.937], [1.82, 7.048, 19.591], [10.206, 8.886, 23.912], [6.125, 4.034, 20.831], [2.152, 1.807, 23.573], [3.333, 1.766, 21.91], [6.8, 10.133, 17.596], [5.266, 5.937, 20.976], [6.665, 1.94, 14.763], [4.381, 3.584, 22.063], [8.938, 1.623, 22.063], [0.741, 0.438, 20.02], [7.89, 1.153, 18.253], [7.062, 4.958, 22.808], [6.084, 0.335, 21.068], [2.049, 1.925, 20.207], [10.018, 7.236, 22.026], [7.464, 7.949, 23.838], [6.189, 6.822, 22.887], [9.639, 1.805, 20.237], [10.132, 10.377, 21.772], [1.756, 3.758, 21.774], [2.233, 8.854, 23.727], [7.097, 2.211, 21.261], [10.294, 9.668, 15.818], [0.878, 7.128, 23.487], [1.975, 7.018, 21.788], [6.492, 9.6, 19.558], [5.564, 7.719, 19.687], [2.729, 5.28, 20.073], [2.144, 5.233, 23.796], [8.392, 2.948, 18.867], [9.29, 4.379, 13.272], [4.221, 0.131, 11.433], [1.221, 2.437, 16.84], [3.135, 6.885, 18.002], [8.972, 5.446, 22.028], [7.779, 3.26, 15.777], [1.307, 3.842, 19.732], [10.439, 3.153, 18.363], [10.635, 8.96, 17.714], [3.275, 5.378, 22.088], [0.764, 3.59, 23.468], [2.918, 3.248, 13.041], [8.634, 8.745, 22.433], [10.148, 1.625, 23.755], [8.841, 6.441, 18.911], [2.496, 3.494, 18.107], [2.242, 9.052, 16.91], [7.631, 10.539, 22.431], [2.891, 7.097, 13.752], [10.168, 5.416, 23.808], [0.983, 8.951, 19.612], [5.648, 8.594, 21.65], [7.746, 7.182, 21.27], [10.363, 3.955, 15.842], [4.194, 6.969, 23.148], [4.56, 0.226, 22.335], [6.855, 6.732, 18.58], [0.387, 6.91, 17.991], [1.964, 10.346, 15.234], [5.835, 1.016, 16.568], [8.079, 4.605, 20.28], [0.94, 10.475, 23.361], [1.212, 5.895, 13.943], [2.796, 1.169, 16.757], [4.382, 2.219, 17.958], [4.982, 8.712, 17.7], [6.448, 6.927, 16.137], [0.803, 3.525, 13.849], [9.66, 6.604, 13.658], [7.667, 9.489, 12.344], [1.727, 8.66, 14.104], [4.358, 8.272, 10.628], [0.874, 1.535, 14.954], [3.905, 2.375, 11.353], [7.707, 9.18, 16.136], [8.55, 5.932, 15.396], [3.9, 7.583, 15.53], [10.213, 5.903, 11.206], [3.562, 8.191, 20.193], [1.735, 5.623, 16.521]]}, "notes_on_the_results": {"known_limit": "Where our DFT code holds a lanthanide's 4f shell in the core, it uses pslibrary's PAW files with an added f projector. That projector was set by agreement with VASP, so a repeat in VASP isn't wholly independent. "}, "run_times": ["melt and quench of 2 cells with the learned potential PET-MAD, 64 runs (162 atoms): 2,286 to 7,151 s each on 4 vCPUs (AMD EPYC, Intel Xeon).", "r²SCAN relaxation in our DFT code, 127 runs (162 atoms): 120 to 1,140 s each on 16 vCPUs (AMD EPYC, Intel Xeon).", "HSE06 single point in our DFT code, 4 runs (162 atoms): 818 to 1,476 s each on 16 vCPUs (Intel Xeon)."]}